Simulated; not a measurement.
{"formula": "Ca2NF", "space_group": "Fd-3m", "property": "point defect", "of": {"defect": "N vacancy"}, "method": {"name": "DD-RSH-CAM supercell at one k-point, with the atoms held where r²SCAN left them after a search in PBEsol, and corrected for its size", "program": "VASP 6.6.1, with our DFT code for the band gap and the permittivities, and pydefect 0.10.1 for the correction", "known_error": "Seven anion vacancies' levels were 0.2 eV from measured ones on average."}, "notes": ["Charges from +3 to +1 were calculated, in a supercell of 64 atoms whose images lie 9.9 Å apart. There, at one mean-value k-point, away from Γ, VASP relaxed five defect structures with PBEsol, and then, with r²SCAN, the best at each charge that the defect held. A relaxation stops, often at its first step in the second functional, once it is predicted to gain under 4 meV more in the first or 8 meV in the second, and that gain is counted. One that runs out of steps may have up to 50 meV left. The size correction (after Kumagai and Oba) uses a static permittivity of 17.0.", "The remaining notes are on the crystal's structure and ground state.", "The gap in r²SCAN is typically 20 to 30% too narrow, by our tests."], "caution": "Some of these results are doubtful; see the notes after them.", "values": {"host_band_gap_eV": 3.86, "stable_charges": null, "transition_levels": [{"charges": "+3/+2", "above_valence_band_eV": 0.58, "below_conduction_band_eV": 3.28}, {"charges": "+2/+1", "above_valence_band_eV": null, "below_conduction_band_eV": null}, {"charges": "+1/0", "above_valence_band_eV": null, "below_conduction_band_eV": null}]}, "structure": {"origin_choice": 2, "cell": {"a": 9.93}, "sites": [["Ca", "32e", 0.2396, 0.2396, 0.2396], ["N", "16c", 0, 0, 0], ["F", "16d", 0.5, 0.5, 0.5]], "relaxed_in": "r²SCAN", "starting_structure": "a calculated one from the Open Quantum Materials Database"}, "ground_state": {"method": "r²SCAN", "program": "our DFT code", "energy_above_hull_meV_per_atom": 0, "magnetic_order": "none"}, "notes_on_the_results": {"notes": ["VASP then ran DD-RSH-CAM on three of the defect's structures and on the perfect cell, with the atoms held. Those are the states that were stable in r²SCAN or might become so, and the hybrid hasn't tested any other charge. The valence-band top is the perfect cell's highest level, moved by r²SCAN's step from its k-point to the true top, and the gap of 3.9 eV is DD-RSH-CAM's by our DFT code. DD-RSH-CAM's share of exact exchange falls from 100% at short range to 25% at long range, which is the inverse of the crystal's electronic permittivity, and is half way between at 0.4 Å.", "The study in r²SCAN has these doubts. A separate search, for the crystal's doping limits, found this defect lower, with a formation energy at the valence-band top of 3.15 eV at a charge of −1, 5.75 eV at −2 and 9.62 eV at −3. So which charges are stable isn't settled, nor is any level or energy that this undercuts. The hybrid ran only on its structures, so a level beside a charge of +1, 0, −1, −2 and −3 isn't settled here either.", "As the Fermi level rises through the gap, the defect's charge seems to go from +3 to +2, then +1, then 0. (+3/+2) lies 0.58 eV above the valence-band top and 3.28 eV below the conduction-band bottom. (+2/+1) isn't settled, and came out 1.84 eV above the valence-band top and 2.01 eV below the conduction-band bottom. (+1/0) isn't settled: at a charge of 0, its electron might trap itself in so polar a crystal, and no distortion that would trap it was calculated. It isn't known whether the defect can turn negative.", "Counting from the valence-band top, the study from r²SCAN's energies, in HSE06's gap of 3.0 eV, has (+3/+2) at 0.16 eV; (+2/+1) at 1.41 eV; (+1/0) not settled. That puts (+3/+2) 2.84 eV and (+2/+1) 1.59 eV below HSE06's conduction-band bottom.", "At a charge of +3, its 6 nearest Ca (at first 2.38 Å away) move about 0.25 Å outwards. At a charge of +2, with one unpaired electron, its 6 nearest Ca (at first 2.38 Å away) move about 0.15 Å outwards. At a charge of +1, its 6 nearest Ca (at first 2.38 Å away) move about 0.1 Å outwards.", "In the study in r²SCAN, the last hole at a charge of +3 is bound hardly more deeply, if at all, than one that traps itself in the perfect crystal, which gains 0.51 eV with its self-interaction avoided. So it may belong or pass to the host, and that charge may not be stable. In our tests on seven alkali halides, DD-RSH-CAM's gap was within 0.45 eV of the measured one in five, and 0.8 and 1.3 eV too wide in the two fluorides. So this gap may be too wide, and levels may lie nearer one edge or both than is given.", "Another form of this crystal is 4 meV per atom lower, so this one may be unstable to a distortion that this supercell can't hold."]}, "run_times": {"this_property": ["Our DFT code, r²SCAN DFPT permittivity and Born charges with their ground state (16 atoms, 4×4×4 k-mesh, further k-points of its own for the field's response): 15 s on 16 vCPUs (AMD EPYC).", "Our DFT code, RPA@r²SCAN dielectric matrix at one q-point with its ground state (16 atoms, 4 k-points, 1,021 empty bands, 150 eV screening cutoff): 18 s on 16 vCPUs (AMD EPYC).", "Our DFT code, DD-RSH-CAM single point (16 atoms, 4×4×4 k-mesh): 36 s on 16 vCPUs (AMD EPYC).", "Our DFT code, r²SCAN single point (16 atoms, 4×4×4 k-mesh): 9 s on 4 vCPUs (AMD EPYC).", "Our DFT code, HSE06 single point (16 atoms, 4×4×4 k-mesh): 20 s on 16 vCPUs (AMD EPYC).", "Our DFT code, r²SCAN single point with band energies (16 atoms, 4×4×4 k-mesh, bands at 4 k-points): 9 s on 4 vCPUs (AMD EPYC).", "Our DFT code, r²SCAN DFPT Γ-point phonons, permittivity and Born charges with their ground state (16 atoms, 4×4×4 k-mesh, further k-points of its own for the field's response): 19 s on 16 vCPUs (AMD EPYC).", "pydefect, finite-size charge corrections, 11 runs: 2 to 3 s each on 4 vCPUs, summing to 25 s.", "Its runs, timed or not, include those on the perfect crystal, and the semilocal search for the defect's structures."]}}